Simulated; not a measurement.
{"formula": "Ba2Ta2S7", "space_group": "C2/m", "property": "effective masses", "method": {"name": "r²SCAN+rVV10 without spin–orbit coupling or phonons, as the bare bands' conductivity masses, averaged over each edge's carriers at 300 K", "program": "The DFT code and BoltzTraP2 26.3.1", "known_error": "In our tests against HSE06 with spin–orbit coupling, r²SCAN's mean masses were 8% off for the electrons of 12 semiconductors and 13% off for the holes of nine, which were mostly too light."}, "notes": ["A carrier's mass is the harmonic mean over directions.", "The distance to the next band is the least at one k-point, among the states within 0.1 eV of the edge.", "Spin–orbit coupling on its heavy atoms can change the masses markedly.", "Coordinates of k are in the reciprocal axes of the conventional cell.", "The remaining notes are on the crystal's structure and ground state.", "The gap in r²SCAN+rVV10 is typically 20 to 30% too narrow, by our tests."], "values": {"electron_mass_mₑ": 1.5, "electron_masses_by_direction_mₑ": {"at 25° from c": 0.8, "along b": 2.3, "along [101]": 2.6}, "electron_density_of_states_mass_mₑ": 1.8, "effective_density_of_conduction_states_at_300_K_per_cm3": 6.1e+19, "conduction_bottom_at": "zone-boundary point k = (0, 1, 0.5)", "distance_to_the_next_conduction_band_eV": 0.13, "hole_mass_mₑ": 2.1, "hole_masses_by_direction_mₑ": {"along b": 1.0, "at 14° from c": 3.2, "at 14° from the normal to the bc plane": 7.5}, "hole_density_of_states_mass_mₑ": 2.6, "effective_density_of_valence_states_at_300_K_per_cm3": 1.1e+20, "valence_top_at": "zone-boundary point k = (0, 0, 0.5)", "distance_to_the_next_valence_band_eV": 0.19}, "structure": {"cell": {"a": 9.926, "b": 11.473, "c": 6.302, "beta": 100}, "sites": [["Ba", "4g", 0, 0.2756, 0], ["Ta", "4i", 0.2277, 0, 0.4418], ["S", "2c", 0, 0, 0.5], ["S", "4i", 0.3703, 0, 0.7576], ["S", "8j", 0.2348, 0.3398, 0.7443]], "relaxed_in": "r²SCAN+rVV10", "starting_structure": "a calculated one from the Alexandria database"}, "ground_state": {"method": "r²SCAN+rVV10", "program": "dft", "energy_above_hull_meV_per_atom": 178, "magnetic_order": "none"}, "run_times": {"this_property": ["r²SCAN+rVV10 single point with band energies, 5 runs (11 atoms, 24 k-points): from 7 s (bands at 60 k-points) to 14 s (bands at 320 k-points) on 16 vCPUs (AMD EPYC), summing to 57 s.", "BoltzTraP2, band interpolation and Boltzmann transport (11 atoms, 5 bands, 578 irreducible k-points): 6 s on 4 vCPUs (AMD EPYC).", "Together these used 16 vCPU-minutes."]}}